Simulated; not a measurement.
{"formula": "GaF3", "space_group": "R-3c", "property": "Seebeck coefficient against doping and temperature", "of": {"carriers": "electrons"}, "method": {"name": "Boltzmann equation at a constant relaxation time, on HSE06's bands with spin–orbit coupling, as our own script fitted them to its levels and r²SCAN's", "program": "The DFT code and BoltzTraP2 26.3.1"}, "notes": ["BoltzTraP2 interpolated the bands from 103 k-points that symmetry leaves distinct, and misses further points near the edges by about 1 meV.", "Each mass is that of one parabolic band with as many electrons and the same conductivity or Seebeck coefficient.", "The values without an axis are for grains of all orientations side by side.", "While one sign of carrier conducts, the coefficient depends on how the relaxation time changes with energy, and not on its length. The second set of values has scattering in proportion to the density of states, which in doped crystals missed measurements by more, nearly always falling short, and sometimes had the wrong sign.", "The highest power factor is sought among the dopings of 10¹⁷ to 10²¹ per cm³ that give the coefficient the carriers' own sign, and leave the Fermi level within 0.5 eV of the gap.", "Doping only moves the Fermi level in the static crystal's bands, which is crude at 10²¹ per cm³. Phonon drag and polarons are left out, and whether the crystal can be so doped or so heated isn't calculated.", "The remaining notes are on the crystal's structure and ground state.", "The gap of a halide in r²SCAN is typically 25 to 35% too narrow, by our tests."], "caution": "Some of these results are doubtful; see the notes after them.", "structure": {"cell": {"a": 4.936, "c": 13.1}, "sites": [["Ga", "6b", 0, 0, 0], ["F", "18e", 0.3805, 0, 0.25]], "relaxed_in": "r²SCAN", "starting_structure": "a measured one from the Crystallography Open Database"}, "values": {"net_doping_per_cm3": [1e+18, 1e+19, 1e+20, 1e+21], "seebeck_coefficient_microvolt_per_K": {"300 K": [-405, -214, -69, null], "600 K": [-494, -299, -124, null], "900 K": [-547, -350, -166, null]}, "seebeck_coefficient_with_scattering_by_density_of_states_microvolt_per_K": {"300 K": [-356, -172, -46, null], "600 K": [-447, -254, -90, null], "900 K": [-500, -304, -126, null]}, "seebeck_coefficient_by_axis_microvolt_per_K": {"a": {"300 K": [-405, -214, -68, null], "600 K": [-494, -299, -124, null], "900 K": [-547, -350, -166, null]}, "c": {"300 K": [-404, -214, -69, null], "600 K": [-494, -299, -124, null], "900 K": [-548, -351, -166, null]}}, "conductivity_over_relaxation_time_1e18_per_ohm_m_s": {"300 K": [0.056, 0.56, 5.4, null], "600 K": [0.055, 0.55, 5.4, null], "900 K": [0.054, 0.54, 5.3, null]}, "conductivity_over_relaxation_time_by_axis_1e18_per_ohm_m_s": {"a": {"300 K": [0.053, 0.53, 5.2, null], "600 K": [0.052, 0.52, 5.1, null], "900 K": [0.052, 0.52, 5.1, null]}, "c": {"300 K": [0.061, 0.61, 5.9, null], "600 K": [0.06, 0.6, 5.9, null], "900 K": [0.059, 0.59, 5.8, null]}}, "fermi_level_above_the_conduction_band_bottom_eV": {"300 K": [-0.06, 0.01, 0.15, null], "600 K": [-0.17, -0.04, 0.14, null], "900 K": [-0.3, -0.12, 0.11, null]}, "conductivity_mass_in_electron_masses": {"300 K": [0.5, 0.51, 0.52, null], "600 K": [0.51, 0.51, 0.52, null], "900 K": [0.52, 0.52, 0.53, null]}, "seebeck_mass_in_electron_masses": {"300 K": [0.5, 0.5, 0.51, null], "600 K": [0.5, 0.5, 0.51, null], "900 K": [0.51, 0.51, 0.51, null]}, "highest_power_factor_over_relaxation_time_1e10_W_per_m_K2_s": {"300 K": 3.0, "600 K": 8.3, "900 K": 15}, "doping_at_that_power_factor_per_cm3": {"300 K": 3e+19, "600 K": 9e+19, "900 K": 2e+20}, "seebeck_coefficient_at_that_power_factor_microvolt_per_K": {"300 K": -130, "600 K": -132, "900 K": -134}, "gap_of_these_bands_eV": 7.75}, "ground_state": {"method": "r²SCAN", "program": "dft", "energy_above_hull_meV_per_atom": 0, "magnetic_order": "none"}, "notes_on_the_results": {"notes": ["The bands are r²SCAN's, corrected by a fit to HSE06's own levels at 56 k-points. Near the edges the fit misses a point that is left out of it by about 4 meV, on average.", "The bands have a gap of 7.75 eV, against a gap of 6.22 eV in r²SCAN with spin–orbit coupling.", "Within 0.3 eV of their bottom, the conduction bands have minima at Γ (one valley).", "A null Seebeck coefficient at one doping is where the Fermi level would lie over 0.5 eV beyond the gap, which wasn't calculated."], "on_the_method": {"known_error": "In our only tests with gaps over 1 eV in r²SCAN, on three oxides and TiCoSb, whose gaps reach 2.2 eV, it fell short of all 14 measured coefficients, typically by a third."}}, "run_times": {"this_property": ["r²SCAN+SOC single point with band energies, 2 runs (8 atoms, 100 k-points): 6 s (bands at 46 k-points) and 7 s (bands at 49 k-points) on 16 vCPUs (AMD EPYC).", "r²SCAN+SOC single point with band energies, 3 runs (8 atoms, 100 k-points): from 10 s (bands at 18 k-points) to 12 s (bands at 22 k-points) on 4 vCPUs (AMD EPYC), summing to 34 s.", "Gaussian-process model of a hybrid's correction to the bands, 3 runs: 2 s each on 4 vCPUs (AMD EPYC), summing to 6 s.", "HSE06+SOC single point with band energies, 2 runs (8 atoms, 4×4×4 k-mesh, light settings): 51 s (bands at 24 k-points) and 54 s (bands at 19 k-points) on 16 vCPUs (AMD EPYC).", "BoltzTraP2, band interpolation and Boltzmann transport (8 atoms, 11 bands, 103 irreducible k-points): 11 s on 4 vCPUs (AMD EPYC).", "BoltzTraP2, band interpolation and search for valleys (8 atoms, 11 bands, 103 irreducible k-points): 4 s on 4 vCPUs (AMD EPYC).", "Together these used 35 vCPU-minutes."]}}